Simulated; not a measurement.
{"material": "In on 6H-SiC(000-1)", "family": "contacts to silicon carbide", "design": {"semiconductor": "6H-SiC", "face": "(000-1)", "contact": "In"}, "name": "In on 6H-SiC(000-1)", "semiconductor": "6H-SiC", "semiconductor_face": "(000-1)", "contact": "In", "contact_structure": "body-centred tetragonal", "contact_space_group": "I4/mmm", "spin": "none, so any magnetic order is left out", "terminating_element": null, "segregated_element": null, "method": "Periodic cells of alternating semiconductor and contact, each with two interfaces and its own orientation of the contact, which takes the strain. The learned potential PET-MAD chose each cell's endings and arrangement. Our DFT code then relaxed all but the semiconductor's middle in r²SCAN (PAW, 480 eV). A barrier joins r²SCAN's Fermi level to the bulk's HSE06 band edges through the electrostatic potential in that middle, with spin–orbit coupling in the valence edge. It is the named face's, and the interface energy is the mean of that face's and the opposite one's. The interface energy is against the bulk semiconductor and the strained contact, whose strain energy is the learned potential's, at the chemical potentials given, which are in the middle of any range that is left free, and against the pure element for any added atoms. That with no reservoir has each cell at the potentials that favour it least, of those that the two crystals allow. A relaxation has settled once its forces are under 0.12 eV/Å and the next step promises under 0.03 eV, or once they are under 0.35 eV/Å and two steps have gained under 0.03 eV.", "check_against_measurements": {"summary": "This method failed its comparison with measurements on such contacts. Against 8 published barriers of cleanly laid or reacted contacts on bare 6H-SiC, it was 0.39 eV off (root mean square), and 0.18 eV too high on average. Seven more, on oxygen-covered 3C-SiC, were 0.71 eV too low. Over all 15, the difference between two contacts was 0.51 eV off, which is worse than the 0.41 eV of predicting none, and had the right sign in only 12 of 23 pairs that differ by 0.2 eV or more. Most compounds, and interface energies, are unchecked. The calculated gaps are 0.11 to 0.14 eV under the measured ones in Hara's thesis (Kyoto University). So these values are this method's, and aren't known to be a real contact's.", "properties": {}}, "notes": ["on this polar face the barrier is rough, as the potential's slope in the semiconductor's middle is followed in a straight line to the face", "every interface is clean and at 0 K; the search lets the outer 3 to 4 Å of each crystal mix, which for a reactive metal can take up most or all of the contact, as that may be only 11 Å thick", "the search is short and can miss the lowest arrangement, and the barriers have no image lowering or band bending", "the k-mesh is shifted to leave out the zone's centre, so states at a band's very edge aren't sampled; a negative barrier means that the Fermi level lies in the band, and its size is rough", "VASP supplied the band edges' small steps from the k-mesh to the true extrema, and the spin–orbit shift", "the search could add or remove outer atoms, so the element that meets the contact needn't be the one that usually ends this face"], "caution": "Some of these results are doubtful; see the notes after them.", "electron_barrier_eV": 2.35, "hole_barrier_eV": 0.56, "hse06_band_gap_eV": 2.91, "interface_energy_J_per_m2": 1.48, "interface_energy_with_no_reservoir_J_per_m2": 1.48, "values_are": "means over the cells", "cells_without_a_result": 0, "barrier_standard_error_eV": 0.14, "barrier_standard_error_is": "from the 0.27 eV by which such a contact's cells usually scatter", "chemical_potentials_against_the_elements_eV": {"Si": -0.36, "C": -0.36, "In": 0.0}, "cells": [{"contact_face": "(100)", "contact_strains_percent": [6.5, -5.1], "area_angstrom2": 32.8, "formula": "C36In16Si36", "electron_barrier_eV": 2.32, "hole_barrier_eV": 0.59, "interface_energy_J_per_m2": 1.41, "rough_electron_barrier_at_the_opposite_face_eV": 1.0, "k_mesh": [6, 6, 1], "largest_force_eV_per_angstrom": 0.049, "relaxation_settled": true, "thickest_mixed_layer_angstrom": 0.0, "contact_atoms": 16, "contact_atoms_over_3.6_angstrom_from_the_semiconductors": 8, "structure_from_the_learned_potential": {"lattice_angstrom": [[6.153, 0.0, 0.0], [3.077, 5.329, 0.0], [-1.563, -0.843, 34.891]], "species": ["In", "In", "In", "In", "In", "In", "Si", "Si", "Si", "Si", "C", "C", "C", "C", "Si", "Si", "Si", "Si", "C", "C", "C", "C", "Si", "Si", "Si", "Si", "C", "C", "C", "C", "Si", "Si", "Si", "Si", "C", "C", "C", "C", "Si", "Si", "Si", "Si", "C", "C", "C", "C", "Si", "Si", "Si", "Si", "C", "C", "C", "C", "Si", "Si", "Si", "Si", "C", "C", "C", "C", "Si", "Si", "Si", "Si", "C", "C", "C", "C", "Si", "Si", "Si", "Si", "C", "C", "C", "C", "In", "In", "In", "In", "In", "In", "In", "In", "In", "In"], "cartesian_positions_angstrom": [[7.703, 4.426, -16.089], [3.088, 1.762, -16.089], [7.697, 4.435, -13.082], [4.62, 4.435, -13.083], [3.082, 1.771, -13.082], [6.159, 1.771, -13.083], [7.692, 4.444, -10.385], [4.615, 4.443, -10.385], [3.077, 1.779, -10.385], [6.153, 1.779, -10.385], [4.616, 0.891, -9.761], [6.154, 3.556, -9.761], [3.077, 3.556, -9.762], [1.539, 0.891, -9.762], [4.616, 0.89, -7.87], [6.154, 3.555, -7.87], [3.077, 3.555, -7.871], [1.539, 0.891, -7.87], [4.615, 2.667, -7.252], [1.539, 2.667, -7.251], [6.154, 5.331, -7.252], [3.077, 5.331, -7.252], [0.001, 0.001, -5.351], [1.539, 2.665, -5.351], [6.154, 5.33, -5.352], [4.616, 2.665, -5.351], [4.615, 0.889, -4.722], [6.154, 3.554, -4.722], [1.539, 0.889, -4.723], [3.077, 3.553, -4.723], [4.615, 0.888, -2.831], [6.153, 3.553, -2.831], [1.538, 0.888, -2.831], [3.077, 3.553, -2.831], [3.077, 1.776, -2.204], [4.615, 4.441, -2.204], [6.153, 1.776, -2.204], [7.692, 4.441, -2.204], [3.077, 1.776, -0.317], [4.615, 4.441, -0.317], [6.153, 1.776, -0.317], [7.692, 4.441, -0.317], [0.0, 0.0, 0.307], [1.538, 2.664, 0.307], [6.153, 5.329, 0.307], [4.615, 2.664, 0.307], [0.0, 0.0, 2.2], [1.538, 2.664, 2.2], [6.153, 5.329, 2.2], [4.615, 2.664, 2.2], [3.077, 1.776, 2.831], [4.615, 4.441, 2.831], [6.153, 1.776, 2.831], [7.692, 4.441, 2.831], [3.076, 1.774, 4.728], [4.616, 4.438, 4.728], [6.153, 1.773, 4.728], [7.692, 4.437, 4.728], [4.614, 0.885, 5.346], [6.154, 3.549, 5.347], [1.538, 0.886, 5.347], [3.078, 3.551, 5.347], [1.537, 0.883, 7.254], [6.153, 3.547, 7.253], [3.076, 3.547, 7.253], [4.614, 0.882, 7.253], [4.614, 2.658, 7.857], [7.691, 2.659, 7.857], [6.152, -0.006, 7.858], [3.075, -0.006, 7.858], [4.616, 2.658, 9.784], [7.694, 2.659, 9.783], [-0.001, -0.005, 9.784], [3.076, -0.006, 9.784], [3.078, 3.547, 10.342], [4.613, 0.882, 10.342], [6.154, 3.546, 10.34], [1.538, 0.883, 10.342], [3.081, 3.545, 12.628], [4.619, 0.88, 12.628], [6.157, 3.545, 12.627], [1.542, 0.88, 12.628], [3.066, 3.552, 15.737], [4.604, 0.888, 15.734], [1.527, 0.888, 15.729], [6.142, 3.553, 15.727], [4.601, 0.92, 18.802], [3.063, 3.584, 18.801]]}, "structure_relaxed_in_r2scan": {"lattice_angstrom": [[6.153, 0.0, 0.0], [3.077, 5.329, 0.0], [-1.558, -0.849, 34.75]], "species": ["In", "In", "In", "In", "In", "In", "Si", "Si", "Si", "Si", "C", "C", "C", "C", "Si", "Si", "Si", "Si", "C", "C", "C", "C", "Si", "Si", "Si", "Si", "C", "C", "C", "C", "Si", "Si", "Si", "Si", "C", "C", "C", "C", "Si", "Si", "Si", "Si", "C", "C", "C", "C", "Si", "Si", "Si", "Si", "C", "C", "C", "C", "Si", "Si", "Si", "Si", "C", "C", "C", "C", "Si", "Si", "Si", "Si", "C", "C", "C", "C", "Si", "Si", "Si", "Si", "C", "C", "C", "C", "In", "In", "In", "In", "In", "In", "In", "In", "In", "In"], "cartesian_positions_angstrom": [[7.709, 4.43, -16.021], [3.094, 1.765, -16.021], [7.693, 4.439, -13.068], [4.617, 4.439, -13.058], [3.078, 1.774, -13.068], [6.155, 1.775, -13.058], [7.691, 4.44, -10.392], [4.614, 4.44, -10.389], [3.076, 1.775, -10.392], [6.153, 1.775, -10.389], [4.614, 0.887, -9.772], [6.153, 3.552, -9.771], [3.076, 3.551, -9.772], [1.538, 0.887, -9.771], [4.615, 0.888, -7.872], [6.154, 3.552, -7.871], [3.077, 3.552, -7.872], [1.539, 0.888, -7.871], [4.615, 2.664, -7.254], [1.538, 2.664, -7.254], [6.154, 5.328, -7.254], [3.077, 5.328, -7.254], [-0.0, -0.0, -5.352], [1.538, 2.664, -5.352], [6.153, 5.329, -5.352], [4.615, 2.664, -5.352], [4.615, 0.888, -4.727], [6.153, 3.552, -4.727], [1.538, 0.888, -4.727], [3.076, 3.552, -4.727], [4.615, 0.888, -2.831], [6.153, 3.553, -2.831], [1.538, 0.888, -2.831], [3.077, 3.553, -2.831], [3.077, 1.776, -2.204], [4.615, 4.441, -2.204], [6.153, 1.776, -2.204], [7.692, 4.441, -2.204], [3.077, 1.776, -0.317], [4.615, 4.441, -0.317], [6.153, 1.776, -0.317], [7.692, 4.441, -0.317], [0.0, 0.0, 0.307], [1.538, 2.664, 0.307], [6.153, 5.329, 0.307], [4.615, 2.664, 0.307], [0.0, 0.0, 2.2], [1.538, 2.664, 2.2], [6.153, 5.329, 2.2], [4.615, 2.664, 2.2], [3.077, 1.776, 2.831], [4.615, 4.441, 2.831], [6.153, 1.776, 2.831], [7.692, 4.441, 2.831], [3.076, 1.775, 4.727], [4.614, 4.439, 4.727], [6.153, 1.775, 4.727], [7.691, 4.439, 4.727], [4.614, 0.886, 5.35], [6.153, 3.551, 5.35], [1.538, 0.886, 5.349], [3.076, 3.551, 5.35], [1.538, 0.886, 7.248], [6.153, 3.55, 7.248], [3.076, 3.55, 7.248], [4.614, 0.886, 7.248], [4.614, 2.662, 7.862], [7.691, 2.662, 7.862], [6.153, -0.002, 7.862], [3.076, -0.002, 7.862], [4.613, 2.66, 9.778], [7.69, 2.66, 9.778], [-0.002, -0.004, 9.778], [3.075, -0.004, 9.778], [3.075, 3.548, 10.351], [4.613, 0.884, 10.351], [6.152, 3.548, 10.35], [1.536, 0.884, 10.35], [3.074, 3.547, 12.605], [4.612, 0.883, 12.605], [6.15, 3.547, 12.602], [1.535, 0.883, 12.602], [3.073, 3.557, 15.642], [4.612, 0.892, 15.642], [1.535, 0.892, 15.626], [6.15, 3.557, 15.626], [4.612, 0.917, 18.756], [3.074, 3.582, 18.756]]}}, {"contact_face": "(101)", "contact_strains_percent": [3.2, -6.1], "area_angstrom2": 65.6, "formula": "C72In37Si72", "electron_barrier_eV": 2.26, "hole_barrier_eV": 0.65, "interface_energy_J_per_m2": 1.49, "rough_electron_barrier_at_the_opposite_face_eV": 0.94, "k_mesh": [4, 4, 1], "largest_force_eV_per_angstrom": 0.062, "relaxation_settled": true, "thickest_mixed_layer_angstrom": 0.0, "contact_atoms": 37, "contact_atoms_over_3.6_angstrom_from_the_semiconductors": 21, "structure_from_the_learned_potential": {"lattice_angstrom": [[-3.077, 5.329, 0.0], [-7.692, -7.993, 0.0], [-4.532, -2.953, 37.211]], "species": ["In", "In", "In", "In", "In", "In", "In", "In", "In", "In", "In", "In", "In", "In", "In", "Si", "Si", "Si", "Si", "Si", "Si", "Si", "Si", "C", "C", "C", "C", "C", "C", "C", "C", "Si", "Si", "Si", "Si", "Si", "Si", "Si", "Si", "C", "C", "C", "C", "C", "C", "C", "C", "Si", "Si", "Si", "Si", "Si", "Si", "Si", "Si", "C", "C", "C", "C", "C", "C", "C", "C", "Si", "Si", "Si", "Si", "Si", "Si", "Si", "Si", "C", "C", "C", "C", "C", "C", "C", "C", "Si", "Si", "Si", "Si", "Si", "Si", "Si", "Si", "C", "C", "C", "C", "C", "C", "C", "C", "Si", "Si", "Si", "Si", "Si", "Si", "Si", "Si", "C", "C", "C", "C", "C", "C", "C", "C", "Si", "Si", "Si", "Si", "Si", "Si", "Si", "Si", "C", "C", "C", "C", "C", "C", "C", "C", "Si", "Si", "Si", "Si", "Si", "Si", "Si", "Si", "C", "C", "C", "C", "C", "C", "C", "C", "Si", "Si", "Si", "Si", "Si", "Si", "Si", "Si", "C", "C", "C", "C", "C", "C", "C", "C", "In", "In", "In", "In", "In", "In", "In", "In", "In", "In", "In", "In", "In", "In", "In", "In", "In", "In", "In", "In", "In", "In"], "cartesian_positions_angstrom": [[-6.048, -3.579, -16.112], [-3.57, 1.354, -16.116], [-0.771, -0.606, -16.072], [-8.923, -1.72, -15.91], [-6.217, -0.135, -15.855], [-8.651, -5.094, -15.859], [-3.431, -2.065, -15.855], [-7.7, -0.886, -13.097], [-4.607, -0.904, -13.077], [-9.216, -3.567, -13.077], [-3.104, 1.756, -13.099], [-1.504, -0.872, -13.096], [-6.145, -3.555, -13.082], [-7.698, -6.22, -13.092], [-6.144, 1.777, -13.089], [-3.076, 1.778, -10.389], [-6.153, -3.552, -10.388], [-1.538, -0.887, -10.387], [-7.69, -0.886, -10.382], [-4.617, -0.887, -10.378], [-9.229, -3.553, -10.378], [-6.153, 1.778, -10.382], [-7.694, -6.213, -10.382], [-3.077, 3.553, -9.763], [-9.23, -1.773, -9.764], [-4.614, -4.438, -9.763], [-4.614, 0.89, -9.762], [-6.154, -1.776, -9.761], [-3.076, -1.774, -9.763], [-1.539, 0.889, -9.764], [-7.69, -4.438, -9.759], [-3.076, 3.554, -7.868], [-4.614, 0.89, -7.868], [-4.614, -4.439, -7.868], [-6.154, -1.775, -7.867], [-9.23, -1.774, -7.868], [-1.538, 0.89, -7.869], [-3.076, -1.775, -7.868], [-7.692, -4.44, -7.866], [-4.614, -2.663, -7.253], [-3.076, 5.33, -7.252], [-4.614, 2.666, -7.253], [-6.152, 0.001, -7.252], [-6.153, -5.328, -7.252], [-7.692, -2.663, -7.252], [-1.539, 2.665, -7.252], [-3.076, 0.002, -7.253], [-7.691, -2.664, -5.35], [-6.151, 0.001, -5.35], [-4.614, 2.666, -5.351], [-6.151, -5.327, -5.349], [-4.614, -2.663, -5.35], [-3.075, 0.001, -5.351], [-9.23, -5.328, -5.35], [0.001, 0.0, -5.35], [-9.23, -1.775, -4.723], [-4.613, -4.44, -4.723], [-3.076, -1.776, -4.723], [-7.691, -4.441, -4.723], [-6.153, -1.776, -4.723], [-4.613, 0.889, -4.723], [-3.077, 3.553, -4.723], [-1.538, 0.889, -4.723], [-9.23, -1.776, -2.831], [-4.615, -4.441, -2.831], [-3.077, -1.776, -2.831], [-7.692, -4.441, -2.831], [-6.153, -1.776, -2.831], [-4.615, 0.888, -2.831], [-3.077, 3.553, -2.831], [-1.538, 0.888, -2.831], [-7.692, -6.217, -2.204], [-6.153, -3.553, -2.204], [-4.615, -0.888, -2.204], [-9.23, -3.553, -2.204], [-7.692, -0.888, -2.204], [-6.153, 1.776, -2.204], [-1.538, -0.888, -2.204], [-3.077, 1.776, -2.204], [-7.692, -6.217, -0.317], [-6.153, -3.553, -0.317], [-4.615, -0.888, -0.317], [-9.23, -3.553, -0.317], [-7.692, -0.888, -0.317], [-6.153, 1.776, -0.317], [-1.538, -0.888, -0.317], [-3.077, 1.776, -0.317], [-7.692, -2.664, 0.307], [-6.153, 0.0, 0.307], [-4.615, 2.664, 0.307], [-6.153, -5.329, 0.307], [-4.615, -2.664, 0.307], [-3.077, 0.0, 0.307], [-9.23, -5.329, 0.307], [0.0, 0.0, 0.307], [-7.692, -2.664, 2.2], [-6.153, 0.0, 2.2], [-4.615, 2.664, 2.2], [-6.153, -5.329, 2.2], [-4.615, -2.664, 2.2], [-3.077, 0.0, 2.2], [-9.23, -5.329, 2.2], [0.0, 0.0, 2.2], [-7.692, -6.217, 2.831], [-6.153, -3.553, 2.831], [-4.615, -0.888, 2.831], [-9.23, -3.553, 2.831], [-7.692, -0.888, 2.831], [-6.153, 1.776, 2.831], [-1.538, -0.888, 2.831], [-3.077, 1.776, 2.831], [-7.692, -6.219, 4.728], [-6.153, -3.554, 4.728], [-4.615, -0.89, 4.728], [-9.229, -3.555, 4.728], [-7.692, -0.891, 4.728], [-6.154, 1.774, 4.728], [-1.538, -0.89, 4.728], [-3.076, 1.774, 4.728], [-9.23, -1.779, 5.347], [-4.615, -4.443, 5.347], [-3.077, -1.779, 5.347], [-7.691, -4.444, 5.347], [-6.153, -1.778, 5.348], [-4.615, 0.886, 5.346], [-3.076, 3.55, 5.347], [-1.539, 0.885, 5.347], [-4.615, 0.885, 7.25], [-9.23, -1.78, 7.251], [-7.691, -4.444, 7.25], [-3.077, -1.781, 7.251], [-1.54, 0.884, 7.251], [-3.076, 3.548, 7.251], [-4.615, -4.445, 7.251], [-6.154, -1.781, 7.252], [-9.228, -5.333, 7.855], [-10.769, -2.668, 7.855], [-4.615, -2.669, 7.856], [-6.153, -0.004, 7.855], [-7.693, -2.669, 7.858], [-4.615, 2.66, 7.858], [-3.078, -0.005, 7.857], [-6.153, -5.334, 7.858], [-10.767, -2.668, 9.779], [-9.23, -5.333, 9.78], [-6.153, -0.004, 9.78], [-4.614, -2.67, 9.782], [-3.078, -0.005, 9.782], [-7.692, -2.669, 9.783], [-4.616, 2.659, 9.783], [-6.153, -5.334, 9.785], [-1.538, 0.883, 10.336], [-3.077, 3.548, 10.337], [-6.153, -1.78, 10.336], [-4.614, -4.446, 10.342], [-7.692, -4.446, 10.346], [-3.077, -1.781, 10.346], [-9.23, -1.781, 10.347], [-4.616, 0.883, 10.346], [-1.538, 0.879, 12.619], [-3.076, 3.549, 12.623], [-6.153, -1.781, 12.62], [-4.611, -4.456, 12.638], [-9.237, -1.789, 12.636], [-4.603, 0.888, 12.636], [-7.671, -4.437, 12.641], [-3.081, -1.787, 12.641], [-1.674, 2.527, 15.536], [-1.416, -0.871, 15.597], [-6.903, -0.531, 15.596], [-4.086, -2.405, 15.639], [-6.727, -3.92, 15.734], [-4.291, 1.015, 15.743], [-9.556, -1.989, 15.715], [-6.083, -1.992, 18.5], [-5.895, -5.443, 18.443], [-8.739, -3.559, 18.397], [-0.83, 1.042, 18.472], [-3.714, 2.973, 18.474], [-3.44, -0.504, 18.456], [-6.315, 1.379, 18.38]]}, "structure_relaxed_in_r2scan": {"lattice_angstrom": [[-3.077, 5.329, 0.0], [-7.692, -7.993, 0.0], [-5.303, -2.783, 36.743]], "species": ["In", "In", "In", "In", "In", "In", "In", "In", "In", "In", "In", "In", "In", "In", "In", "Si", "Si", "Si", "Si", "Si", "Si", "Si", "Si", "C", "C", "C", "C", "C", "C", "C", "C", "Si", "Si", "Si", "Si", "Si", "Si", "Si", "Si", "C", "C", "C", "C", "C", "C", "C", "C", "Si", "Si", "Si", "Si", "Si", "Si", "Si", "Si", "C", "C", "C", "C", "C", "C", "C", "C", "Si", "Si", "Si", "Si", "Si", "Si", "Si", "Si", "C", "C", "C", "C", "C", "C", "C", "C", "Si", "Si", "Si", "Si", "Si", "Si", "Si", "Si", "C", "C", "C", "C", "C", "C", "C", "C", "Si", "Si", "Si", "Si", "Si", "Si", "Si", "Si", "C", "C", "C", "C", "C", "C", "C", "C", "Si", "Si", "Si", "Si", "Si", "Si", "Si", "Si", "C", "C", "C", "C", "C", "C", "C", "C", "Si", "Si", "Si", "Si", "Si", "Si", "Si", "Si", "C", "C", "C", "C", "C", "C", "C", "C", "Si", "Si", "Si", "Si", "Si", "Si", "Si", "Si", "C", "C", "C", "C", "C", "C", "C", "C", "In", "In", "In", "In", "In", "In", "In", "In", "In", "In", "In", "In", "In", "In", "In", "In", "In", "In", "In", "In", "In", "In"], "cartesian_positions_angstrom": [[-5.892, -3.529, -16.04], [-3.413, 1.414, -16.012], [-0.559, -0.606, -15.898], [-8.67, -1.825, -15.749], [-6.007, -0.196, -15.693], [-8.402, -5.195, -15.754], [-3.221, -2.125, -15.655], [-7.718, -0.882, -13.043], [-4.636, -0.924, -13.051], [-9.278, -3.566, -13.083], [-3.129, 1.76, -13.068], [-1.554, -0.857, -13.056], [-6.157, -3.554, -13.069], [-7.722, -6.21, -13.052], [-6.166, 1.746, -13.041], [-3.088, 1.777, -10.397], [-6.173, -3.551, -10.398], [-1.554, -0.887, -10.39], [-7.703, -0.889, -10.386], [-4.631, -0.886, -10.386], [-9.246, -3.548, -10.398], [-6.169, 1.779, -10.385], [-7.708, -6.21, -10.386], [-3.091, 3.554, -9.774], [-9.246, -1.772, -9.771], [-4.632, -4.44, -9.771], [-4.629, 0.891, -9.769], [-6.167, -1.776, -9.766], [-3.091, -1.773, -9.768], [-1.552, 0.89, -9.769], [-7.709, -4.435, -9.768], [-3.087, 3.554, -7.875], [-4.625, 0.89, -7.872], [-4.627, -4.439, -7.873], [-6.164, -1.775, -7.871], [-9.241, -1.774, -7.872], [-1.549, 0.89, -7.872], [-3.087, -1.774, -7.87], [-7.704, -4.437, -7.872], [-4.623, -2.662, -7.252], [-3.085, 5.331, -7.254], [-4.623, 2.667, -7.253], [-6.162, 0.003, -7.253], [-6.163, -5.326, -7.254], [-7.701, -2.661, -7.252], [-1.547, 2.667, -7.254], [-3.085, 0.003, -7.252], [-7.697, -2.663, -5.352], [-6.158, 0.002, -5.352], [-4.619, 2.666, -5.352], [-6.158, -5.327, -5.353], [-4.619, -2.663, -5.352], [-3.08, 0.002, -5.351], [-9.234, -5.327, -5.353], [-0.004, 0.001, -5.352], [-9.235, -1.775, -4.726], [-4.62, -4.44, -4.726], [-3.081, -1.775, -4.726], [-7.696, -4.44, -4.726], [-6.158, -1.775, -4.726], [-4.619, 0.889, -4.726], [-3.081, 3.553, -4.726], [-1.542, 0.89, -4.726], [-9.23, -1.776, -2.831], [-4.615, -4.441, -2.831], [-3.077, -1.776, -2.831], [-7.692, -4.441, -2.831], [-6.153, -1.776, -2.831], [-4.615, 0.888, -2.831], [-3.077, 3.553, -2.831], [-1.538, 0.888, -2.831], [-7.692, -6.217, -2.204], [-6.153, -3.553, -2.204], [-4.615, -0.888, -2.204], [-9.23, -3.553, -2.204], [-7.692, -0.888, -2.204], [-6.153, 1.776, -2.204], [-1.538, -0.888, -2.204], [-3.077, 1.776, -2.204], [-7.692, -6.217, -0.317], [-6.153, -3.553, -0.317], [-4.615, -0.888, -0.317], [-9.23, -3.553, -0.317], [-7.692, -0.888, -0.317], [-6.153, 1.776, -0.317], [-1.538, -0.888, -0.317], [-3.077, 1.776, -0.317], [-7.692, -2.664, 0.307], [-6.153, 0.0, 0.307], [-4.615, 2.664, 0.307], [-6.153, -5.329, 0.307], [-4.615, -2.664, 0.307], [-3.077, 0.0, 0.307], [-9.23, -5.329, 0.307], [0.0, 0.0, 0.307], [-7.692, -2.664, 2.2], [-6.153, 0.0, 2.2], [-4.615, 2.664, 2.2], [-6.153, -5.329, 2.2], [-4.615, -2.664, 2.2], [-3.077, 0.0, 2.2], [-9.23, -5.329, 2.2], [0.0, 0.0, 2.2], [-7.692, -6.217, 2.831], [-6.153, -3.553, 2.831], [-4.615, -0.888, 2.831], [-9.23, -3.553, 2.831], [-7.692, -0.888, 2.831], [-6.153, 1.776, 2.831], [-1.538, -0.888, 2.831], [-3.077, 1.776, 2.831], [-7.683, -6.218, 4.726], [-6.145, -3.554, 4.726], [-4.607, -0.89, 4.726], [-9.222, -3.554, 4.726], [-7.684, -0.89, 4.726], [-6.145, 1.775, 4.726], [-1.53, -0.89, 4.726], [-3.068, 1.775, 4.726], [-9.22, -1.778, 5.348], [-4.605, -4.442, 5.347], [-3.066, -1.778, 5.347], [-7.681, -4.442, 5.348], [-6.143, -1.778, 5.348], [-4.605, 0.887, 5.347], [-3.066, 3.551, 5.347], [-1.528, 0.887, 5.347], [-4.598, 0.886, 7.244], [-9.212, -1.778, 7.246], [-7.674, -4.442, 7.246], [-3.058, -1.779, 7.244], [-1.521, 0.886, 7.245], [-3.059, 3.55, 7.244], [-4.597, -4.444, 7.245], [-6.136, -1.779, 7.246], [-9.211, -5.33, 7.859], [-10.749, -2.667, 7.858], [-4.595, -2.667, 7.859], [-6.134, -0.002, 7.859], [-7.672, -2.666, 7.86], [-4.594, 2.663, 7.858], [-3.057, -0.002, 7.857], [-6.134, -5.33, 7.861], [-10.739, -2.668, 9.77], [-9.202, -5.331, 9.773], [-6.123, -0.003, 9.773], [-4.589, -2.669, 9.77], [-3.052, -0.001, 9.768], [-7.666, -2.667, 9.774], [-4.586, 2.658, 9.771], [-6.128, -5.333, 9.775], [-1.511, 0.883, 10.34], [-3.05, 3.548, 10.35], [-6.126, -1.78, 10.345], [-4.586, -4.447, 10.349], [-7.666, -4.444, 10.351], [-3.048, -1.781, 10.339], [-9.202, -1.78, 10.347], [-4.587, 0.884, 10.346], [-1.498, 0.894, 12.582], [-3.036, 3.557, 12.604], [-6.102, -1.773, 12.594], [-4.588, -4.457, 12.604], [-9.238, -1.797, 12.597], [-4.566, 0.892, 12.601], [-7.624, -4.413, 12.602], [-3.05, -1.794, 12.574], [-1.817, 2.441, 15.267], [-1.562, -0.901, 15.269], [-7.03, -0.536, 15.301], [-4.251, -2.577, 15.327], [-7.013, -3.842, 15.586], [-4.351, 0.849, 15.664], [-9.738, -1.996, 15.641], [-6.338, -1.815, 18.205], [-5.992, -5.26, 18.09], [-8.864, -3.485, 18.377], [-0.999, 1.169, 18.329], [-3.874, 3.186, 18.029], [-3.605, -0.434, 18.367], [-6.393, 1.523, 18.219]]}}, {"contact_face": "(101)", "contact_strains_percent": [1.6, -6.0], "area_angstrom2": 73.8, "formula": "C81In42Si81", "electron_barrier_eV": 2.29, "hole_barrier_eV": 0.62, "interface_energy_J_per_m2": 1.49, "rough_electron_barrier_at_the_opposite_face_eV": 0.95, "k_mesh": [4, 4, 1], "largest_force_eV_per_angstrom": 0.063, "relaxation_settled": true, "thickest_mixed_layer_angstrom": 0.0, "contact_atoms": 42, "contact_atoms_over_3.6_angstrom_from_the_semiconductors": 24, "structure_from_the_learned_potential": {"lattice_angstrom": [[6.153, 5.329, 0.0], [-4.615, 7.993, 0.0], [-0.428, 0.351, 37.301]], "species": ["In", "In", "In", "In", "In", "In", "In", "In", "In", "In", "In", "In", "In", "In", "In", "In", "In", "Si", "Si", "Si", "Si", "Si", "Si", "Si", "Si", "Si", "C", "C", "C", "C", "C", "C", "C", "C", "C", "Si", "Si", "Si", "Si", "Si", "Si", "Si", "Si", "Si", "C", "C", "C", "C", "C", "C", "C", "C", "C", "Si", "Si", "Si", "Si", "Si", "Si", "Si", "Si", "Si", "C", "C", "C", "C", "C", "C", "C", "C", "C", "Si", "Si", "Si", "Si", "Si", "Si", "Si", "Si", "Si", "C", "C", "C", "C", "C", "C", "C", "C", "C", "Si", "Si", "Si", "Si", "Si", "Si", "Si", "Si", "Si", "C", "C", "C", "C", "C", "C", "C", "C", "C", "Si", "Si", "Si", "Si", "Si", "Si", "Si", "Si", "Si", "C", "C", "C", "C", "C", "C", "C", "C", "C", "Si", "Si", "Si", "Si", "Si", "Si", "Si", "Si", "Si", "C", "C", "C", "C", "C", "C", "C", "C", "C", "Si", "Si", "Si", "Si", "Si", "Si", "Si", "Si", "Si", "C", "C", "C", "C", "C", "C", "C", "C", "C", "Si", "Si", "Si", "Si", "Si", "Si", "Si", "Si", "Si", "C", "C", "C", "C", "C", "C", "C", "C", "C", "In", "In", "In", "In", "In", "In", "In", "In", "In", "In", "In", "In", "In", "In", "In", "In", "In", "In", "In", "In", "In", "In", "In", "In", "In"], "cartesian_positions_angstrom": [[-3.429, 7.377, -16.122], [-0.209, 11.903, -16.102], [-1.026, 5.075, -16.082], [2.19, 9.495, -16.085], [4.78, 7.168, -15.95], [1.835, 6.139, -15.895], [-0.619, 8.433, -15.897], [1.572, 2.794, -15.813], [3.078, 7.111, -13.106], [-0.011, 1.739, -13.094], [-1.518, 9.753, -13.1], [1.537, 4.432, -13.082], [-1.513, 4.454, -13.1], [-3.095, 7.102, -13.099], [1.582, 9.775, -13.094], [4.606, 4.402, -13.094], [-0.008, 7.11, -13.078], [-3.077, 7.108, -10.394], [-1.538, 4.444, -10.393], [4.616, 4.44, -10.391], [1.54, 9.77, -10.391], [3.078, 7.105, -10.388], [-0.0, 1.781, -10.385], [-1.539, 9.771, -10.386], [1.538, 4.44, -10.382], [-0.001, 7.108, -10.381], [3.079, 8.882, -9.768], [1.54, 11.547, -9.767], [4.615, 6.217, -9.767], [-3.077, 8.884, -9.767], [-1.54, 6.22, -9.765], [-0.002, 3.555, -9.764], [1.539, 6.219, -9.765], [0.002, 8.885, -9.764], [3.077, 3.554, -9.764], [1.539, 11.547, -7.872], [-1.538, 6.219, -7.871], [3.078, 8.883, -7.872], [4.616, 6.218, -7.871], [-3.076, 8.883, -7.871], [-0.0, 3.554, -7.869], [3.078, 3.554, -7.87], [1.539, 6.219, -7.869], [0.002, 8.884, -7.87], [3.077, 10.659, -7.255], [1.54, 7.995, -7.254], [-1.538, 2.665, -7.255], [1.539, 13.323, -7.254], [0.0, 5.331, -7.254], [3.077, 5.33, -7.254], [-1.537, 7.996, -7.254], [0.001, 10.66, -7.253], [1.539, 2.666, -7.254], [3.078, 10.658, -5.352], [-1.537, 7.994, -5.352], [0.002, 10.659, -5.351], [4.616, 7.995, -5.352], [0.001, 5.33, -5.352], [1.54, 7.994, -5.352], [0.002, 0.001, -5.351], [1.54, 2.666, -5.351], [3.078, 5.33, -5.351], [1.54, 11.547, -4.724], [-3.075, 8.883, -4.724], [3.078, 3.553, -4.724], [3.077, 8.882, -4.724], [-1.538, 6.217, -4.724], [0.001, 8.882, -4.724], [4.616, 6.218, -4.724], [0.001, 3.553, -4.724], [1.539, 6.218, -4.724], [1.538, 11.546, -2.831], [-3.077, 8.882, -2.831], [3.077, 3.553, -2.831], [3.077, 8.882, -2.831], [-1.538, 6.217, -2.831], [0.0, 8.882, -2.831], [4.615, 6.217, -2.831], [0.0, 3.553, -2.831], [1.538, 6.217, -2.831], [4.615, 4.441, -2.204], [0.0, 1.776, -2.204], [1.538, 4.441, -2.204], [1.538, 9.77, -2.204], [-3.077, 7.105, -2.204], [-1.538, 9.77, -2.204], [3.077, 7.105, -2.204], [-1.538, 4.441, -2.204], [0.0, 7.105, -2.204], [4.615, 4.441, -0.317], [0.0, 1.776, -0.317], [1.538, 4.441, -0.317], [1.538, 9.77, -0.317], [-3.077, 7.105, -0.317], [-1.538, 9.77, -0.317], [3.077, 7.105, -0.317], [-1.538, 4.441, -0.317], [0.0, 7.105, -0.317], [3.077, 10.658, 0.307], [-1.538, 7.993, 0.307], [0.0, 10.658, 0.307], [4.615, 7.993, 0.307], [0.0, 5.329, 0.307], [1.538, 7.993, 0.307], [0.0, 0.0, 0.307], [1.538, 2.664, 0.307], [3.077, 5.329, 0.307], [3.077, 10.658, 2.2], [-1.538, 7.993, 2.2], [0.0, 10.658, 2.2], [4.615, 7.993, 2.2], [0.0, 5.329, 2.2], [1.538, 7.993, 2.2], [0.0, 0.0, 2.2], [1.538, 2.664, 2.2], [3.077, 5.329, 2.2], [4.615, 4.441, 2.831], [0.0, 1.776, 2.831], [1.538, 4.441, 2.831], [1.538, 9.77, 2.831], [-3.077, 7.105, 2.831], [-1.538, 9.77, 2.831], [3.077, 7.105, 2.831], [-1.538, 4.441, 2.831], [0.0, 7.105, 2.831], [4.615, 4.439, 4.728], [0.0, 1.774, 4.728], [1.539, 4.439, 4.728], [1.539, 9.767, 4.728], [-3.076, 7.103, 4.728], [-1.538, 9.767, 4.728], [3.076, 7.102, 4.728], [-1.538, 4.439, 4.728], [-0.0, 7.103, 4.728], [1.538, 11.543, 5.346], [-3.076, 8.879, 5.347], [3.077, 3.55, 5.348], [3.077, 8.878, 5.347], [-1.538, 6.215, 5.348], [0.0, 8.879, 5.348], [4.615, 6.215, 5.346], [0.0, 3.551, 5.346], [1.537, 6.214, 5.348], [-0.0, 3.549, 7.251], [3.076, 3.549, 7.252], [1.537, 11.542, 7.251], [-3.076, 8.878, 7.251], [-1.539, 6.214, 7.252], [3.076, 8.878, 7.252], [-0.0, 8.878, 7.253], [1.538, 6.213, 7.252], [4.615, 6.212, 7.25], [-3.078, 5.325, 7.856], [-1.538, 2.66, 7.854], [-4.614, 7.989, 7.855], [-0.0, 5.325, 7.858], [-1.538, 7.989, 7.858], [1.538, 2.66, 7.858], [1.538, 7.989, 7.859], [3.076, 5.325, 7.858], [-0.001, 10.654, 7.859], [-1.538, 2.659, 9.778], [-0.0, -0.004, 9.779], [-3.077, 5.325, 9.781], [1.539, 2.659, 9.783], [-1.537, 7.988, 9.783], [-0.0, 5.324, 9.784], [1.539, 7.989, 9.784], [3.076, 5.323, 9.784], [-0.002, 10.653, 9.785], [4.614, 6.213, 10.336], [-0.001, 3.546, 10.339], [-3.077, 8.874, 10.34], [3.078, 8.878, 10.338], [-1.539, 6.211, 10.341], [1.537, 11.543, 10.34], [1.538, 6.212, 10.345], [3.075, 3.548, 10.348], [0.001, 8.876, 10.347], [4.626, 6.192, 12.627], [-3.075, 8.878, 12.628], [-0.005, 3.548, 12.628], [3.094, 8.869, 12.624], [1.534, 11.532, 12.631], [-1.552, 6.237, 12.637], [1.55, 6.218, 12.64], [0.016, 8.885, 12.638], [3.064, 3.538, 12.642], [0.036, 5.702, 15.561], [3.306, 10.005, 15.62], [-0.302, 2.416, 15.671], [0.882, 12.348, 15.669], [2.984, 6.671, 15.672], [-2.473, 8.14, 15.689], [2.611, 3.409, 15.741], [0.428, 9.011, 15.73], [-0.502, 7.279, 18.424], [-0.872, 3.94, 18.486], [1.611, 1.631, 18.584], [-3.37, 6.266, 18.394], [2.374, 8.281, 18.5], [1.996, 4.974, 18.509], [4.894, 5.971, 18.511], [-0.131, 10.614, 18.497]]}, "structure_relaxed_in_r2scan": {"lattice_angstrom": [[6.153, 5.329, 0.0], [-4.615, 7.993, 0.0], [-0.19, 0.155, 36.906]], "species": ["In", "In", "In", "In", "In", "In", "In", "In", "In", "In", "In", "In", "In", "In", "In", "In", "In", "Si", "Si", "Si", "Si", "Si", "Si", "Si", "Si", "Si", "C", "C", "C", "C", "C", "C", "C", "C", "C", "Si", "Si", "Si", "Si", "Si", "Si", "Si", "Si", "Si", "C", "C", "C", "C", "C", "C", "C", "C", "C", "Si", "Si", "Si", "Si", "Si", "Si", "Si", "Si", "Si", "C", "C", "C", "C", "C", "C", "C", "C", "C", "Si", "Si", "Si", "Si", "Si", "Si", "Si", "Si", "Si", "C", "C", "C", "C", "C", "C", "C", "C", "C", "Si", "Si", "Si", "Si", "Si", "Si", "Si", "Si", "Si", "C", "C", "C", "C", "C", "C", "C", "C", "C", "Si", "Si", "Si", "Si", "Si", "Si", "Si", "Si", "Si", "C", "C", "C", "C", "C", "C", "C", "C", "C", "Si", "Si", "Si", "Si", "Si", "Si", "Si", "Si", "Si", "C", "C", "C", "C", "C", "C", "C", "C", "C", "Si", "Si", "Si", "Si", "Si", "Si", "Si", "Si", "Si", "C", "C", "C", "C", "C", "C", "C", "C", "C", "Si", "Si", "Si", "Si", "Si", "Si", "Si", "Si", "Si", "C", "C", "C", "C", "C", "C", "C", "C", "C", "In", "In", "In", "In", "In", "In", "In", "In", "In", "In", "In", "In", "In", "In", "In", "In", "In", "In", "In", "In", "In", "In", "In", "In", "In"], "cartesian_positions_angstrom": [[-3.515, 7.456, -15.96], [-0.278, 11.952, -15.969], [-1.111, 5.15, -15.916], [2.107, 9.59, -15.989], [4.713, 7.238, -15.829], [1.745, 6.225, -15.747], [-0.678, 8.493, -15.816], [1.539, 2.787, -15.693], [3.097, 7.098, -13.073], [-0.016, 1.758, -13.071], [-1.514, 9.758, -13.068], [1.529, 4.436, -13.05], [-1.535, 4.472, -13.053], [-3.086, 7.121, -13.058], [1.592, 9.767, -13.07], [4.625, 4.391, -13.069], [0.0, 7.135, -13.062], [-3.066, 7.099, -10.393], [-1.527, 4.433, -10.39], [4.626, 4.431, -10.393], [1.551, 9.766, -10.397], [3.087, 7.096, -10.391], [0.009, 1.771, -10.387], [-1.532, 9.763, -10.389], [1.547, 4.432, -10.382], [0.011, 7.101, -10.388], [3.087, 8.873, -9.773], [1.55, 11.54, -9.771], [4.625, 6.208, -9.773], [-3.069, 8.876, -9.77], [-1.526, 6.211, -9.771], [0.01, 3.544, -9.766], [1.548, 6.21, -9.77], [0.011, 8.878, -9.773], [3.087, 3.545, -9.77], [1.546, 11.541, -7.874], [-1.531, 6.212, -7.873], [3.084, 8.876, -7.874], [4.622, 6.211, -7.873], [-3.07, 8.877, -7.872], [0.007, 3.546, -7.87], [3.084, 3.547, -7.871], [1.545, 6.212, -7.871], [0.007, 8.878, -7.874], [3.083, 10.653, -7.254], [1.545, 7.989, -7.255], [-1.532, 2.659, -7.253], [1.544, 13.318, -7.254], [0.006, 5.324, -7.253], [3.083, 5.324, -7.254], [-1.532, 7.989, -7.254], [0.007, 10.653, -7.254], [1.545, 2.66, -7.251], [3.08, 10.655, -5.353], [-1.535, 7.991, -5.353], [0.003, 10.656, -5.353], [4.618, 7.991, -5.352], [0.003, 5.327, -5.352], [1.541, 7.991, -5.353], [0.003, -0.003, -5.353], [1.542, 2.662, -5.351], [3.08, 5.326, -5.352], [1.541, 11.544, -4.726], [-3.075, 8.879, -4.726], [3.079, 3.551, -4.726], [3.079, 8.88, -4.726], [-1.536, 6.215, -4.726], [0.003, 8.88, -4.726], [4.617, 6.215, -4.726], [0.003, 3.551, -4.726], [1.541, 6.215, -4.726], [1.538, 11.546, -2.831], [-3.077, 8.882, -2.831], [3.077, 3.553, -2.831], [3.077, 8.882, -2.831], [-1.538, 6.217, -2.831], [0.0, 8.882, -2.831], [4.615, 6.217, -2.831], [0.0, 3.553, -2.831], [1.538, 6.217, -2.831], [4.615, 4.441, -2.204], [0.0, 1.776, -2.204], [1.538, 4.441, -2.204], [1.538, 9.77, -2.204], [-3.077, 7.105, -2.204], [-1.538, 9.77, -2.204], [3.077, 7.105, -2.204], [-1.538, 4.441, -2.204], [0.0, 7.105, -2.204], [4.615, 4.441, -0.317], [0.0, 1.776, -0.317], [1.538, 4.441, -0.317], [1.538, 9.77, -0.317], [-3.077, 7.105, -0.317], [-1.538, 9.77, -0.317], [3.077, 7.105, -0.317], [-1.538, 4.441, -0.317], [0.0, 7.105, -0.317], [3.077, 10.658, 0.307], [-1.538, 7.993, 0.307], [0.0, 10.658, 0.307], [4.615, 7.993, 0.307], [0.0, 5.329, 0.307], [1.538, 7.993, 0.307], [0.0, 0.0, 0.307], [1.538, 2.664, 0.307], [3.077, 5.329, 0.307], [3.077, 10.658, 2.2], [-1.538, 7.993, 2.2], [0.0, 10.658, 2.2], [4.615, 7.993, 2.2], [0.0, 5.329, 2.2], [1.538, 7.993, 2.2], [0.0, 0.0, 2.2], [1.538, 2.664, 2.2], [3.077, 5.329, 2.2], [4.615, 4.441, 2.831], [0.0, 1.776, 2.831], [1.538, 4.441, 2.831], [1.538, 9.77, 2.831], [-3.077, 7.105, 2.831], [-1.538, 9.77, 2.831], [3.077, 7.105, 2.831], [-1.538, 4.441, 2.831], [0.0, 7.105, 2.831], [4.614, 4.442, 4.728], [-0.001, 1.778, 4.728], [1.537, 4.442, 4.728], [1.537, 9.771, 4.728], [-3.078, 7.107, 4.728], [-1.539, 9.771, 4.728], [3.076, 7.107, 4.728], [-1.54, 4.442, 4.728], [-0.001, 7.106, 4.728], [1.538, 11.548, 5.35], [-3.078, 8.883, 5.349], [3.076, 3.555, 5.349], [3.075, 8.884, 5.35], [-1.539, 6.219, 5.35], [-0.001, 8.883, 5.35], [4.614, 6.218, 5.349], [-0.001, 3.555, 5.349], [1.538, 6.219, 5.35], [-0.003, 3.556, 7.249], [3.073, 3.556, 7.25], [1.535, 11.549, 7.25], [-3.08, 8.885, 7.249], [-1.541, 6.221, 7.25], [3.073, 8.886, 7.25], [-0.003, 8.885, 7.25], [1.535, 6.22, 7.25], [4.611, 6.221, 7.249], [-3.08, 5.334, 7.862], [-1.542, 2.668, 7.86], [-4.619, 7.997, 7.86], [-0.003, 5.333, 7.864], [-1.542, 7.998, 7.863], [1.535, 2.668, 7.861], [1.534, 7.997, 7.863], [3.073, 5.333, 7.863], [-0.004, 10.662, 7.863], [-1.546, 2.671, 9.776], [-0.008, 0.007, 9.777], [-3.084, 5.338, 9.78], [1.532, 2.67, 9.778], [-1.545, 8.001, 9.78], [-0.008, 5.334, 9.782], [1.53, 8.001, 9.779], [3.069, 5.332, 9.78], [-0.009, 10.665, 9.782], [4.605, 6.224, 10.345], [-0.008, 3.558, 10.348], [-3.086, 8.888, 10.346], [3.07, 8.89, 10.344], [-1.545, 6.225, 10.352], [1.53, 11.555, 10.35], [1.53, 6.224, 10.352], [3.067, 3.558, 10.353], [-0.008, 8.888, 10.353], [4.605, 6.221, 12.607], [-3.071, 8.861, 12.602], [0.006, 3.533, 12.603], [3.073, 8.909, 12.595], [1.491, 11.577, 12.61], [-1.55, 6.232, 12.618], [1.554, 6.234, 12.61], [0.017, 8.905, 12.614], [3.046, 3.536, 12.615], [0.05, 5.733, 15.371], [3.34, 10.007, 15.437], [-0.256, 2.363, 15.475], [0.884, 12.307, 15.539], [3.032, 6.599, 15.475], [-2.468, 8.1, 15.514], [2.621, 3.386, 15.62], [0.457, 8.984, 15.578], [-0.542, 7.266, 18.161], [-0.877, 3.914, 18.227], [1.615, 1.623, 18.362], [-3.378, 6.214, 18.196], [2.374, 8.235, 18.229], [2.012, 4.945, 18.35], [4.929, 5.914, 18.328], [-0.119, 10.572, 18.251]]}}, {"contact_face": "(112)", "contact_strains_percent": [1.0, -6.1], "area_angstrom2": 73.8, "formula": "C81In38Si81", "electron_barrier_eV": 2.54, "hole_barrier_eV": 0.36, "interface_energy_J_per_m2": 1.54, "rough_electron_barrier_at_the_opposite_face_eV": 1.13, "k_mesh": [4, 4, 1], "largest_force_eV_per_angstrom": 0.051, "relaxation_settled": true, "thickest_mixed_layer_angstrom": 0.0, "contact_atoms": 38, "contact_atoms_over_3.6_angstrom_from_the_semiconductors": 20, "structure_from_the_learned_potential": {"lattice_angstrom": [[6.153, 5.329, 0.0], [-4.615, 7.993, 0.0], [4.142, -2.068, 36.401]], "species": ["In", "In", "In", "In", "In", "In", "In", "In", "In", "Si", "Si", "Si", "Si", "Si", "Si", "Si", "Si", "Si", "C", "C", "C", "C", "C", "C", "C", "C", "C", "Si", "Si", "Si", "Si", "Si", "Si", "Si", "Si", "Si", "C", "C", "C", "C", "C", "C", "C", "C", "C", "Si", "Si", "Si", "Si", "Si", "Si", "Si", "Si", "Si", "C", "C", "C", "C", "C", "C", "C", "C", "C", "Si", "Si", "Si", "Si", "Si", "Si", "Si", "Si", "Si", "C", "C", "C", "C", "C", "C", "C", "C", "C", "Si", "Si", "Si", "Si", "Si", "Si", "Si", "Si", "Si", "C", "C", "C", "C", "C", "C", "C", "C", "C", "Si", "Si", "Si", "Si", "Si", "Si", "Si", "Si", "Si", "C", "C", "C", "C", "C", "C", "C", "C", "C", "Si", "Si", "Si", "Si", "Si", "Si", "Si", "Si", "Si", "C", "C", "C", "C", "C", "C", "C", "C", "C", "Si", "Si", "Si", "Si", "Si", "Si", "Si", "Si", "Si", "C", "C", "C", "C", "C", "C", "C", "C", "C", "Si", "Si", "Si", "Si", "Si", "Si", "Si", "Si", "Si", "C", "C", "C", "C", "C", "C", "C", "C", "C", "In", "In", "In", "In", "In", "In", "In", "In", "In", "In", "In", "In", "In", "In", "In", "In", "In", "In", "In", "In", "In", "In", "In", "In", "In", "In", "In", "In", "In"], "cartesian_positions_angstrom": [[1.54, 9.791, -13.073], [-1.532, 9.762, -13.049], [-1.549, 4.493, -13.049], [0.031, 1.751, -13.081], [-0.015, 7.053, -13.067], [3.106, 7.038, -13.091], [1.536, 4.44, -13.085], [-3.094, 7.112, -13.124], [4.614, 4.414, -13.139], [1.536, 9.766, -10.383], [-1.539, 9.77, -10.373], [-1.542, 4.436, -10.375], [0.002, 1.781, -10.383], [1.535, 4.439, -10.384], [3.083, 7.112, -10.386], [0.004, 7.115, -10.377], [-3.076, 7.113, -10.396], [4.612, 4.442, -10.401], [0.002, 8.884, -9.752], [-3.077, 8.881, -9.756], [-1.54, 6.223, -9.77], [1.539, 11.552, -9.775], [1.542, 6.221, -9.767], [3.074, 8.882, -9.756], [4.619, 6.216, -9.765], [3.077, 3.558, -9.763], [-0.002, 3.555, -9.756], [0.002, 8.881, -7.864], [3.077, 8.88, -7.867], [-3.076, 8.879, -7.868], [1.541, 11.547, -7.876], [1.54, 6.216, -7.87], [-1.536, 6.22, -7.871], [0.002, 3.551, -7.866], [4.615, 6.217, -7.872], [3.079, 3.554, -7.871], [-1.537, 7.993, -7.25], [-4.616, 7.993, -7.255], [1.54, 7.99, -7.248], [3.078, 5.33, -7.251], [4.616, 7.992, -7.25], [0.001, 5.328, -7.253], [1.542, 2.663, -7.254], [0.003, 10.66, -7.254], [-3.074, 5.33, -7.254], [3.078, 10.66, -5.351], [-1.537, 7.996, -5.35], [0.004, 10.66, -5.354], [4.618, 7.994, -5.35], [0.001, 5.332, -5.352], [1.539, 7.996, -5.349], [0.001, 0.001, -5.353], [1.541, 2.667, -5.352], [3.077, 5.33, -5.349], [1.54, 11.548, -4.722], [-3.077, 8.883, -4.723], [3.08, 3.552, -4.723], [3.079, 8.883, -4.723], [-1.538, 6.22, -4.722], [0.0, 8.885, -4.722], [4.616, 6.217, -4.723], [0.003, 3.555, -4.723], [1.538, 6.219, -4.722], [1.538, 11.546, -2.831], [-3.077, 8.882, -2.831], [3.077, 3.553, -2.831], [3.077, 8.882, -2.831], [-1.538, 6.217, -2.831], [0.0, 8.882, -2.831], [4.615, 6.217, -2.831], [0.0, 3.553, -2.831], [1.538, 6.217, -2.831], [4.615, 4.441, -2.204], [0.0, 1.776, -2.204], [1.538, 4.441, -2.204], [1.538, 9.77, -2.204], [-3.077, 7.105, -2.204], [-1.538, 9.77, -2.204], [3.077, 7.105, -2.204], [-1.538, 4.441, -2.204], [0.0, 7.105, -2.204], [4.615, 4.441, -0.317], [0.0, 1.776, -0.317], [1.538, 4.441, -0.317], [1.538, 9.77, -0.317], [-3.077, 7.105, -0.317], [-1.538, 9.77, -0.317], [3.077, 7.105, -0.317], [-1.538, 4.441, -0.317], [0.0, 7.105, -0.317], [3.077, 10.658, 0.307], [-1.538, 7.993, 0.307], [0.0, 10.658, 0.307], [4.615, 7.993, 0.307], [0.0, 5.329, 0.307], [1.538, 7.993, 0.307], [0.0, 0.0, 0.307], [1.538, 2.664, 0.307], [3.077, 5.329, 0.307], [3.077, 10.658, 2.2], [-1.538, 7.993, 2.2], [0.0, 10.658, 2.2], [4.615, 7.993, 2.2], [0.0, 5.329, 2.2], [1.538, 7.993, 2.2], [0.0, 0.0, 2.2], [1.538, 2.664, 2.2], [3.077, 5.329, 2.2], [4.615, 4.441, 2.831], [0.0, 1.776, 2.831], [1.538, 4.441, 2.831], [1.538, 9.77, 2.831], [-3.077, 7.105, 2.831], [-1.538, 9.77, 2.831], [3.077, 7.105, 2.831], [-1.538, 4.441, 2.831], [0.0, 7.105, 2.831], [4.615, 4.438, 4.728], [-0.0, 1.774, 4.728], [1.537, 4.442, 4.727], [1.539, 9.768, 4.728], [-3.078, 7.104, 4.728], [-1.538, 9.769, 4.727], [3.077, 7.104, 4.728], [-1.539, 4.439, 4.727], [-0.002, 7.104, 4.728], [1.539, 11.542, 5.347], [-3.076, 8.881, 5.347], [3.074, 3.552, 5.346], [3.076, 8.88, 5.347], [-1.541, 6.214, 5.345], [0.0, 8.88, 5.347], [4.614, 6.215, 5.348], [-0.001, 3.551, 5.347], [1.538, 6.218, 5.348], [0.001, 3.547, 7.251], [3.076, 3.55, 7.251], [-1.538, 6.214, 7.25], [3.077, 8.88, 7.25], [0.003, 8.881, 7.251], [1.538, 11.544, 7.25], [-3.075, 8.876, 7.251], [1.536, 6.214, 7.252], [4.612, 6.212, 7.252], [1.539, 2.661, 7.857], [0.001, 10.658, 7.859], [-1.539, 2.662, 7.855], [-1.534, 7.99, 7.85], [-4.616, 7.99, 7.852], [-0.001, 5.322, 7.86], [-3.077, 5.326, 7.859], [3.072, 5.325, 7.857], [1.54, 7.991, 7.857], [1.538, 2.66, 9.784], [-0.0, 10.654, 9.787], [-3.078, 5.326, 9.785], [-1.541, 2.656, 9.78], [0.002, 5.324, 9.786], [-1.537, 7.991, 9.773], [0.003, -0.003, 9.774], [3.081, 5.324, 9.781], [1.538, 7.987, 9.782], [-0.005, 3.544, 10.353], [-3.075, 8.877, 10.322], [3.076, 3.548, 10.356], [-0.0, 8.874, 10.335], [3.074, 8.873, 10.345], [4.619, 6.212, 10.329], [1.538, 11.546, 10.353], [-1.536, 6.218, 10.344], [1.544, 6.214, 10.345], [0.019, 3.555, 12.65], [3.088, 3.546, 12.662], [1.537, 11.534, 12.658], [-0.011, 8.902, 12.617], [3.092, 8.922, 12.629], [-3.082, 8.884, 12.593], [-1.544, 6.184, 12.627], [4.626, 6.194, 12.601], [1.54, 6.168, 12.624], [2.294, 7.637, 15.304], [1.66, 11.952, 15.627], [-0.453, 2.906, 15.54], [-1.113, 7.131, 15.44], [2.93, 3.439, 15.645], [0.364, 9.452, 16.977], [4.338, 5.915, 17.028], [3.683, 10.033, 17.057], [1.608, 1.019, 17.014], [0.958, 5.359, 17.049], [3.584, 3.512, 18.968], [2.931, 7.732, 19.042], [2.255, 12.187, 19.028], [0.2, 2.899, 18.995], [-0.478, 7.312, 19.011], [1.632, 5.356, 20.407], [1.017, 9.655, 20.466], [5.056, 6.064, 20.745], [4.375, 10.208, 20.326], [2.289, 1.061, 20.749]]}, "structure_relaxed_in_r2scan": {"lattice_angstrom": [[6.153, 5.329, 0.0], [-4.615, 7.993, 0.0], [3.425, -1.655, 36.338]], "species": ["In", "In", "In", "In", "In", "In", "In", "In", "In", "Si", "Si", "Si", "Si", "Si", "Si", "Si", "Si", "Si", "C", "C", "C", "C", "C", "C", "C", "C", "C", "Si", "Si", "Si", "Si", "Si", "Si", "Si", "Si", "Si", "C", "C", "C", "C", "C", "C", "C", "C", "C", "Si", "Si", "Si", "Si", "Si", "Si", "Si", "Si", "Si", "C", "C", "C", "C", "C", "C", "C", "C", "C", "Si", "Si", "Si", "Si", "Si", "Si", "Si", "Si", "Si", "C", "C", "C", "C", "C", "C", "C", "C", "C", "Si", "Si", "Si", "Si", "Si", "Si", "Si", "Si", "Si", "C", "C", "C", "C", "C", "C", "C", "C", "C", "Si", "Si", "Si", "Si", "Si", "Si", "Si", "Si", "Si", "C", "C", "C", "C", "C", "C", "C", "C", "C", "Si", "Si", "Si", "Si", "Si", "Si", "Si", "Si", "Si", "C", "C", "C", "C", "C", "C", "C", "C", "C", "Si", "Si", "Si", "Si", "Si", "Si", "Si", "Si", "Si", "C", "C", "C", "C", "C", "C", "C", "C", "C", "Si", "Si", "Si", "Si", "Si", "Si", "Si", "Si", "Si", "C", "C", "C", "C", "C", "C", "C", "C", "C", "In", "In", "In", "In", "In", "In", "In", "In", "In", "In", "In", "In", "In", "In", "In", "In", "In", "In", "In", "In", "In", "In", "In", "In", "In", "In", "In", "In", "In"], "cartesian_positions_angstrom": [[1.526, 9.81, -13.068], [-1.526, 9.767, -13.054], [-1.589, 4.492, -13.044], [0.049, 1.747, -13.052], [-0.031, 7.105, -13.054], [3.094, 7.074, -13.074], [1.454, 4.494, -13.058], [-3.122, 7.133, -13.099], [4.563, 4.458, -13.102], [1.532, 9.768, -10.395], [-1.545, 9.772, -10.39], [-1.543, 4.439, -10.386], [-0.007, 1.777, -10.39], [1.538, 4.442, -10.391], [3.07, 7.109, -10.389], [-0.002, 7.111, -10.381], [-3.075, 7.108, -10.395], [4.615, 4.445, -10.399], [-0.004, 8.884, -9.761], [-3.081, 8.882, -9.765], [-1.54, 6.219, -9.767], [1.538, 11.549, -9.777], [1.534, 6.219, -9.763], [3.073, 8.883, -9.765], [4.609, 6.219, -9.765], [3.079, 3.557, -9.772], [-0.0, 3.554, -9.768], [0.0, 8.882, -7.867], [3.076, 8.882, -7.868], [-3.077, 8.881, -7.869], [1.539, 11.548, -7.874], [1.537, 6.218, -7.866], [-1.539, 6.218, -7.868], [0.001, 3.553, -7.87], [4.612, 6.218, -7.869], [3.078, 3.555, -7.872], [-1.539, 7.994, -7.25], [-4.617, 7.994, -7.252], [1.538, 7.994, -7.249], [3.076, 5.329, -7.25], [4.615, 7.994, -7.251], [-0.001, 5.329, -7.251], [1.54, 2.665, -7.254], [0.001, 10.66, -7.253], [-3.078, 5.33, -7.253], [3.076, 10.658, -5.351], [-1.539, 7.994, -5.35], [0.0, 10.659, -5.352], [4.615, 7.994, -5.351], [-0.001, 5.329, -5.35], [1.538, 7.993, -5.349], [-0.001, 0.001, -5.352], [1.538, 2.665, -5.352], [3.076, 5.329, -5.35], [1.538, 11.547, -4.726], [-3.077, 8.882, -4.726], [3.076, 3.553, -4.726], [3.076, 8.882, -4.726], [-1.539, 6.217, -4.726], [-0.001, 8.882, -4.726], [4.614, 6.217, -4.726], [-0.0, 3.552, -4.726], [1.538, 6.217, -4.725], [1.538, 11.546, -2.831], [-3.077, 8.882, -2.831], [3.077, 3.553, -2.831], [3.077, 8.882, -2.831], [-1.538, 6.217, -2.831], [0.0, 8.882, -2.831], [4.615, 6.217, -2.831], [0.0, 3.553, -2.831], [1.538, 6.217, -2.831], [4.615, 4.441, -2.204], [0.0, 1.776, -2.204], [1.538, 4.441, -2.204], [1.538, 9.77, -2.204], [-3.077, 7.105, -2.204], [-1.538, 9.77, -2.204], [3.077, 7.105, -2.204], [-1.538, 4.441, -2.204], [0.0, 7.105, -2.204], [4.615, 4.441, -0.317], [0.0, 1.776, -0.317], [1.538, 4.441, -0.317], [1.538, 9.77, -0.317], [-3.077, 7.105, -0.317], [-1.538, 9.77, -0.317], [3.077, 7.105, -0.317], [-1.538, 4.441, -0.317], [0.0, 7.105, -0.317], [3.077, 10.658, 0.307], [-1.538, 7.993, 0.307], [0.0, 10.658, 0.307], [4.615, 7.993, 0.307], [0.0, 5.329, 0.307], [1.538, 7.993, 0.307], [0.0, 0.0, 0.307], [1.538, 2.664, 0.307], [3.077, 5.329, 0.307], [3.077, 10.658, 2.2], [-1.538, 7.993, 2.2], [0.0, 10.658, 2.2], [4.615, 7.993, 2.2], [0.0, 5.329, 2.2], [1.538, 7.993, 2.2], [0.0, 0.0, 2.2], [1.538, 2.664, 2.2], [3.077, 5.329, 2.2], [4.615, 4.441, 2.831], [0.0, 1.776, 2.831], [1.538, 4.441, 2.831], [1.538, 9.77, 2.831], [-3.077, 7.105, 2.831], [-1.538, 9.77, 2.831], [3.077, 7.105, 2.831], [-1.538, 4.441, 2.831], [0.0, 7.105, 2.831], [4.616, 4.439, 4.725], [0.001, 1.774, 4.725], [1.54, 4.439, 4.725], [1.54, 9.768, 4.725], [-3.075, 7.104, 4.725], [-1.537, 9.768, 4.725], [3.078, 7.103, 4.725], [-1.537, 4.439, 4.725], [0.001, 7.104, 4.725], [1.54, 11.544, 5.345], [-3.075, 8.88, 5.345], [3.078, 3.551, 5.345], [3.078, 8.88, 5.344], [-1.537, 6.214, 5.344], [0.002, 8.88, 5.346], [4.616, 6.215, 5.345], [0.001, 3.55, 5.344], [1.54, 6.214, 5.345], [0.002, 3.548, 7.24], [3.078, 3.549, 7.242], [-1.537, 6.213, 7.24], [3.078, 8.877, 7.241], [0.002, 8.879, 7.243], [1.538, 11.542, 7.242], [-3.075, 8.878, 7.243], [1.54, 6.212, 7.242], [4.616, 6.212, 7.242], [1.541, 2.662, 7.858], [0.001, 10.655, 7.86], [-1.536, 2.661, 7.853], [-1.536, 7.988, 7.851], [-4.614, 7.988, 7.854], [0.001, 5.323, 7.854], [-3.076, 5.325, 7.854], [3.078, 5.323, 7.857], [1.54, 7.988, 7.853], [1.538, 2.66, 9.771], [-0.003, 10.653, 9.775], [-3.083, 5.324, 9.764], [-1.541, 2.659, 9.763], [-0.001, 5.321, 9.763], [-1.539, 7.989, 9.761], [-0.001, -0.007, 9.764], [3.075, 5.32, 9.77], [1.534, 7.987, 9.763], [-0.005, 3.544, 10.348], [-3.078, 8.875, 10.328], [3.074, 3.546, 10.365], [-0.003, 8.872, 10.337], [3.071, 8.874, 10.334], [4.611, 6.213, 10.333], [1.536, 11.542, 10.356], [-1.54, 6.212, 10.337], [1.536, 6.212, 10.339], [0.014, 3.546, 12.6], [3.08, 3.534, 12.638], [1.528, 11.538, 12.617], [0.016, 8.893, 12.586], [3.105, 8.916, 12.567], [-3.08, 8.875, 12.568], [-1.568, 6.17, 12.57], [4.624, 6.193, 12.579], [1.511, 6.162, 12.578], [2.525, 7.457, 15.156], [1.776, 11.869, 15.627], [-0.312, 2.89, 15.521], [-0.998, 7.145, 15.291], [3.03, 3.433, 15.705], [0.596, 9.276, 16.876], [4.482, 5.915, 17.097], [3.829, 9.937, 17.06], [1.721, 0.923, 16.963], [1.022, 5.463, 17.05], [3.641, 3.442, 19.016], [2.558, 7.732, 18.913], [2.055, 12.368, 19.176], [0.171, 2.962, 18.928], [-0.807, 7.481, 19.006], [1.63, 5.309, 20.558], [1.122, 9.675, 20.704], [4.786, 6.363, 20.756], [4.39, 10.216, 20.447], [2.144, 1.284, 20.813]]}}], "notes_on_the_results": {"notes": ["at hole barriers under 0.48 eV the Fermi level is inside r²SCAN's own valence band, whose holes may hold the barrier up", "the learned potential has this contact's own cell up to 4% from r²SCAN's, so its choice of cells, and the strain energy that the interface energy rests on, are less sure"]}, "run_times": ["structure search with the learned potential PET-MAD, 7 runs (88 to 204 atoms): 406 to 1,190 s each on 16 vCPUs (AMD EPYC, Intel Xeon).", "r²SCAN relaxation in our DFT code, 4 runs (88 to 204 atoms): 77 to 314 s each on 16 vCPUs (AMD EPYC, Intel Xeon).", "r²SCAN single point in our DFT code (88 atoms): 123 s on 16 vCPUs (AMD EPYC).", "r²SCAN single point in our DFT code, 3 runs (181 to 204 atoms): 190 to 269 s each on 16 vCPUs (AMD EPYC, Intel Xeon)."]}